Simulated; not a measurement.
{"formula": "KBiCuCl6", "space_group": "C2", "property": "refractive index and optical absorption", "method": {"name": "r²SCAN+rVV10 by independent particles, moved to HSE06's gap, without excitons, local fields, phonons or spin–orbit coupling", "program": "dft", "known_error": "We have no test on magnets, and in our tests on 54 other crystals with direct gaps over 1.2 eV, it missed the refractive index measured below the gap by 3% on average."}, "notes": ["The onsets share the error of HSE06's gap. In our tests on 44 magnetic insulators of 3d metals, HSE06 missed the measured gap, mostly an edge of absorption, by 0.7 eV on average, and was usually too wide.", "Coordinates of k are in the reciprocal axes of the conventional cell.", "The remaining notes are on the crystal's structure and ground state.", "r²SCAN binds monovalent Cu in halides too weakly against divalent Cu and the metal, by 0.3 to 0.5 eV for each Cu atom in our tests against measurement. So it makes the real CuCl, CuBr and CuI unstable, and halides with less Cu too stable.", "Without a U, the gap in r²SCAN+rVV10 of a compound with moments on an open d shell can be several times too narrow.", "r²SCAN+rVV10 can choose the wrong magnetic order, or give one to a crystal that really has none."], "caution": "Some of these results are doubtful; see the notes after them.", "values": {"refractive_index_at_long_wavelengths": 1.84, "electronic_permittivity": 3.4, "refractive_index_at_589_nm": 1.9, "refractive_index_at_589_nm_by_polarisation": {"at 34° from c": 1.82, "at 39° from a": 1.94, "along b": 1.95}, "birefringence_at_long_wavelengths": 0.104, "birefringence_at_589_nm": 0.125, "abbe_number": null, "onset_of_direct_absorption_at_1_per_μm_eV": 2.6, "onset_above_band_gap_eV": 0.18, "onset_of_direct_absorption_at_10_per_μm_eV": 4.61, "direct_absorption_at_589_nm_per_μm": 0, "efficiency_of_an_ideal_solar_cell_0.5_μm_thick_by_direct_absorption_percent": 5.9}, "structure": {"cell": {"a": 6.968, "b": 11.248, "c": 6.612, "beta": 94.6}, "sites": [["K", "2a", 0, 0, 0], ["Bi", "2b", 0, 0.6625, 0.5], ["Cu", "2b", 0, 0.3182, 0.5], ["Cl", "4c", 0.128, 0.4606, 0.7201], ["Cl", "4c", 0.1662, 0.174, 0.6938], ["Cl", "4c", 0.1912, 0.8044, 0.7567]], "relaxed_in": "r²SCAN+rVV10", "starting_structure": "a calculated one from the Alexandria database"}, "ground_state": {"method": "r²SCAN+rVV10", "program": "dft", "energy_above_hull_meV_per_atom": 50, "magnetic_order": "ferromagnetic", "kind_of_order_is_decided_in_this_method": false}, "notes_on_the_results": {"notes": ["Every transition is moved up by 1.38 eV, which makes the least direct gap 2.53 eV, as in HSE06. The band gap in HSE06 is 2.42 eV, and without phonons nothing is absorbed between the two.", "The transition across r²SCAN+rVV10's least direct gap, at the zone-boundary point k = (0, 1, 0.5), is weak: its Kane energy 2|p|²/m is 0.02 eV, as a mean over polarisations. The first transition at that point whose mean Kane energy is 1 eV or more lies 2.58 eV higher.", "Some polarisation reaches 1 per μm at 2.54 eV, and at 2.66 eV all of them do, a spread of 0.12 eV. The first polarisation lies at 14° from a and the last nearly perpendicular to the ab plane, 83° apart.", "Up to 10 eV, the mean ε₂, smoothed by 0.1 eV, has 5 peaks, of which the lowest in energy and the most prominent are 0.22 at 2.7 eV, 0.57 at 4.0 eV, 4.8 at 6.5 eV and 4.2 at 7.2 eV.", "The mean index rises by 0.0882 from 656 to 486 nm, for an Abbe number of 10.2, which doesn't count, since the crystal absorbs at or near those wavelengths.", "Sunlight (AM1.5G) offers 7.3 mA/cm² above the band gap of 2.42 eV, of which a film 500 nm thick on a mirror, with no reflection at its front, absorbs 3.1 by direct transitions. With only the radiative loss of a perfect absorber with that gap, a film's efficiency would be 5.9%. That is as uncertain as the absorption near the edge.", "The shift exceeds the gap that it corrects, so the strength of the absorption near the edge is uncertain. Where that absorption is strong, the index is uncertain too, even at long wavelengths. In a magnet one shift for all transitions is crude, and those within an ion's own shell, which colour many such crystals, are missing. If p, d or f levels of Bi form a band edge, spin–orbit coupling mixes them, which can brighten a weak or forbidden transition, though not one that parity forbids, and can shrink the spread between polarisations.", "The remaining notes are on the crystal's structure and ground state.", "The magnetic order is undecided, since the lowest states are too close to rank with confidence.", "The gap depends on the order: in r²SCAN+rVV10 and on the same k-points, another state, with opposed spins and no net moment, has a gap that is 0.07 eV wider."]}, "run_times": {"this_property": ["HSE06 single point with band energies (9 atoms, 36 k-points, bands at 4 k-points, spin-polarised): 36 s on 16 vCPUs (Intel Xeon).", "r²SCAN+rVV10 single point with independent-particle optics (9 atoms, 160 k-points, 40-point k-mesh for the optics, 90 bands, k·p interpolation between the k-points, spin-polarised): 42 s on 16 vCPUs (Intel Xeon).", "r²SCAN+rVV10 single point with independent-particle optics (9 atoms, 160 k-points, 1 k-point for the optics, 15 empty bands, spin-polarised): 61 s on 16 vCPUs (Intel Xeon).", "Together these used 37 vCPU-minutes."]}}